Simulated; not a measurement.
{"step": "HCHO* → HCO* + H*", "face": "Mo₃Si(110)", "about": "Part of a network of reactions for the thermal atomic layer deposition of Mo3Si on itself. The slab was cut from the crystal at rev-vdW-DF2's lattice (a = 4.891 Å), and is 6.7 Å thick, with its lowest 44% of atoms held and Si outermost. In rev-vdW-DF2 it had the lowest surface energy of 15 endings of 5 low-index faces that aren't polar, each in its smallest cell, at chemical potentials midway between those of the film's equilibria with its two neighbouring solids. In rev-vdW-DF2's tests of this slab with Cl, CO and an adatom, a finer k-mesh than the energies' moved an energy of adsorption by up to 0.008 eV (0.5%), a wider cell (where the site was the same) by 0.005 eV (0.3%), and more held layers by 0.05 eV (3.1%), where the percentages are of those energies' mean size.", "method": "Plane-wave PAW DFT in our DFT code. rev-vdW-DF2 made the structures and vibrations, from starts that learned potentials proposed, and r²SCAN+rVV10, optB88-vdW and RPBE are single points on those structures. optB88-vdW is close kin to rev-vdW-DF2, so their agreement shows little, and RPBE has no dispersion, so it binds large fragments too weakly. A star marks what is adsorbed. Each fragment is alone in its cell on a clean face, where a film that grows is crowded and rough. Energies are electronic, with no zero-point energy unless they say so. The slab is Mo48Si24, with its lowest 32 atoms held, in a cell of 1.35 nm² by 22.5 Å, with a dipole correction. Its k-mesh is 2×2 shifted for structures and 3×3 shifted for energies, which are extrapolated from a Gaussian smearing of 0.2 eV. Each energy had a search for lower electronic states. rev-vdW-DF2's also tested for a magnet, and the other methods have spin only where it found one. Wavenumbers are with the slab held still, so by the reduced mass the stretch of a bond to one of its atoms is too low, by up to about half where that atom is much the lighter. Reactants and products are each at their lowest found, and apart, from runs that aren't among those timed here. Free molecules and solids were relaxed in rev-vdW-DF2 too, in cells and meshes of their own, and each method has one cutoff for them and the slab. Atoms count as bonded within 1.22 times the sum of their covalent radii plus 0.1 Å, and hollows of different stacking aren't told apart.", "search": "The learned potential PET-MAD began 18 scans and 40 guesses with the bonds half made, and refined the lowest, which it also tried at 24 other places. Another learned potential climbed from 32 copies of the lowest tops. DFT tried 3 of the lowest paths, and a lower one may exist. Moves between sites and conformers are taken to be faster than the step. One calculator jumped between all these structures, which is the likely cause of any warning on its trajectory's energy.", "known_errors": ["Against 15 barriers of small molecules on Ru, Rh, Ir and NiAl, derived from measurements (three are those of functionals that match molecular beams, one of them RPBE), the mean absolute error was 0.41 eV (46% of the mean size) in rev-vdW-DF2, 0.50 (55%) in r²SCAN+rVV10, 0.35 (39%) in optB88-vdW and 0.16 (18%) in RPBE. On average rev-vdW-DF2 put the 7 from the gas 0.56 eV (77%) too low, the 5 splittings on the surface 0.29 eV (31%) too low and the 3 recombinations 0.28 eV (22%) too high. In rev-vdW-DF2, 29 differences between them of over 0.2 eV (0.87 on average) were 58% off, and 86% had the right sign. So rev-vdW-DF2 missed our pass mark (0.2 eV and 25%, with differences under 50% off and 85% right in sign). RPBE met it. Trends between faces are barely tested. No measured case had a halogen, a precursor or a large ligand, or was on Mo or a silicide.", "A random 162 steps were searched again on PET-MAD alone, about three times as hard and from another seed. In rev-vdW-DF2 its top was over 0.1 eV lower (about 14% of a typical barrier) in 24, and that much higher in 11. Only 10 of the lower ones were converged saddles that lead to the products, and those were at most 0.5 eV lower.", "As a test of the program alone, VASP made r²SCAN+rVV10 single points on the same structures for 1099 steps of smaller fragments without spin. Its barriers differed from our DFT code's by a mean 0.004 eV (0.6% of their mean size), and by at most 0.03."], "outcome": "The top is a saddle that was converged on DFT's forces, with a negative curvature along its mode. DFT relaxations from its two sides gave the structures before and after it. Those could stop at 0.05 eV/Å, so either may be a shelf and no true minimum.", "top_above_the_reactants_eV": {"rev-vdW-DF2": 0.58, "r²SCAN+rVV10": 0.62, "optB88-vdW": 0.6, "RPBE": 0.66, "range": "0.08 eV, 13% of their mean size (0.04 eV without RPBE)"}, "top_above_the_free_molecule_eV": {"rev-vdW-DF2": -0.72, "r²SCAN+rVV10": -0.76, "optB88-vdW": -0.71, "RPBE": 0.0, "range": "0.76 eV, 139% of their mean size (0.05 eV without RPBE)", "signs": "too near zero to tell"}, "reaction_energy_eV": {"rev-vdW-DF2": 0.37, "r²SCAN+rVV10": 0.42, "optB88-vdW": 0.45, "RPBE": 0.54, "range": "0.17 eV, 38% of their mean size (0.08 eV without RPBE)", "signs": "agree"}, "rates": {"about": "By transition-state theory, at kT/h over the highest in free energy of the top and the two sides, with no tunnelling, diffusion or count of equivalent paths. Where two fragments meet, a constant is per site, and is to be multiplied by both coverages. The adsorbate's atoms vibrate harmonically on a rigid slab, with imaginary modes and those under 50 cm⁻¹ raised to that, which understates the entropy of what is loosely bound.", "°C": [200, 300, 400], "forward": {"rev-vdW-DF2_zero_point_change_to_the_top_eV": -0.16, "rev-vdW-DF2_prefactor_over_the_top_at_300_°C_per_s": "4.9e+12", "log10_rate_constant_per_s": {"rev-vdW-DF2": [8.1, 9.0, 9.6], "r²SCAN+rVV10": [7.7, 8.6, 9.3], "optB88-vdW": [7.9, 8.8, 9.4], "RPBE": [7.2, 8.3, 9.0], "range": [0.9, 0.7, 0.6], "range_without_RPBE": [0.4, 0.4, 0.3]}}, "backward": {"rev-vdW-DF2_zero_point_change_to_the_top_eV": -0.03, "rev-vdW-DF2_prefactor_over_the_top_at_300_°C_per_s": "1.1e+13", "log10_rate_constant_per_s": {"rev-vdW-DF2": [11.1, 11.5, 11.8], "r²SCAN+rVV10": [11.3, 11.6, 11.9], "optB88-vdW": [11.8, 12.0, 12.2], "RPBE": [12.1, 12.3, 12.4], "range": [1.0, 0.8, 0.6], "range_without_RPBE": [0.7, 0.5, 0.4]}}, "from_the_gas": {"about": "Of an ideal gas that is trapped at every collision, and then either leaves or takes this step, on 15 sites a nm².", "collisions_per_site_and_s_at_10_Pa": [15000.0, 13000.0, 12000.0], "log10_chance_per_collision": {"rev-vdW-DF2": [0.0, 0.0, 0.0], "r²SCAN+rVV10": [0.0, 0.0, 0.0], "optB88-vdW": [0.0, 0.0, 0.0], "RPBE": [-3.6, -3.7, -3.7], "range": [3.6, 3.7, 3.7], "range_without_RPBE": [0.0, 0.0, 0.0]}}}, "in_rev-vdW-DF2": {"apart": {"HCHO*": "C to 1 Si; O to 1 Mo", "HCO*": "C to 1 Mo and 1 Si; O to 1 Mo", "H*": "H to 3 Mo"}, "along_the_path": {"before": {"eV_against_the_top_on_the_structures_mesh": -0.33, "parting_C1–H2_Å": 1.18, "bonded": "C to 1 Mo and 1 Si; H to 1 Mo; O to 1 Mo"}, "top": {"eV_against_the_top_on_the_structures_mesh": 0.0, "parting_C1–H2_Å": 1.9, "bonded": "C to 1 Si; H to 1 Mo; O to 1 Mo"}, "after": {"eV_against_the_top_on_the_structures_mesh": -0.01, "parting_C1–H2_Å": 2.29, "bonded": "C to 1 Si; H to 1 Mo; O to 1 Mo"}}, "at_the_top": {"bonds_to_the_slab_Å": {"C1–Si(s)": [1.92], "H2–Mo(s)": [1.78], "O4–Mo(s)": [2.15]}, "own_bonds_Å": {"C1–H3": 1.11, "C1–O4": 1.27}, "bader_charge_e": -1.12, "bader_charges_e": {"C1": 0.18, "H2": -0.27, "H3": 0.07, "O4": -1.1}, "work_function_eV": {"clean": 4.7, "with_it": 4.66}, "d_band_centre_of_the_bonded_atoms_when_clean_eV": -0.28, "largest_move_of_a_slab_atom_Å": 0.14, "wavenumbers_cm-1": "164i 219 231 318 359 489 563 793 1245 1340 1573 2899", "structure_Å": "C1 0.00 0.00 1.60; H2 -1.45 -1.18 1.25; H3 -0.50 0.13 2.57; O4 1.04 -0.73 1.55; Si(s) -0.36 1.05 0.02; Mo(s) -1.84 -1.28 -0.49; Mo(s) 1.38 -1.01 -0.55"}}, "notes": ["No barrier was sought between the gas and its adsorbed state."], "run_times": ["a search for a fragment's poses with the learned potential PET-MAD (76 atoms): 158 s on 16 vCPUs (AMD EPYC).", "a search for a step's saddles with the learned potential PET-MAD (76 atoms): 1,079 s on 16 vCPUs (AMD EPYC).", "rev-vdW-DF2 search for a saddle and its ends in our DFT code, with the learned potential PET-MAD choosing the steps (76 atoms): 801 s on 16 vCPUs (AMD EPYC).", "rev-vdW-DF2 relaxation of a slab in our DFT code (72 atoms): 31 s on 16 vCPUs (AMD EPYC).", "rev-vdW-DF2 single point on a slab in our DFT code, with a search for lower electronic states, 3 runs (72 to 76 atoms): 19 to 397 s each on 16 vCPUs (AMD EPYC).", "r²SCAN+rVV10 single point on a slab in our DFT code, with a search for lower electronic states, 2 runs (72 to 76 atoms): 95 to 204 s each on 16 vCPUs (AMD EPYC).", "optB88-vdW single point on a slab in our DFT code, with a search for lower electronic states, 2 runs (72 to 76 atoms): 30 to 56 s each on 16 vCPUs (AMD EPYC).", "RPBE single point on a slab in our DFT code, with a search for lower electronic states, 2 runs (72 to 76 atoms): 39 to 57 s each on 16 vCPUs (AMD EPYC).", "searches for saddles and their ends with a learned potential, and not DFT (76 atoms): 18 s on one shared H100.", "rev-vdW-DF2 force constants of an adsorbate by finite differences in our DFT code (76 atoms): 505 s on 16 vCPUs (AMD EPYC)."]}